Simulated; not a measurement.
{"formula": "YZrZn3", "space_group": "Cmcm", "property": "electric field gradients and quadrupole couplings", "method": {"name": "r²SCAN", "program": "dft", "known_error": "In our tests on 74 crystals, 83 quadrupole couplings of various elements lay typically 10% from the measured ones, and within 25% four times in five, though small ones can be far off."}, "notes": ["The gradients are for atoms at rest. Vzz is the tensor's principal value of largest size. A coupling is the size of eQVzz/h, for the isotope's tabulated quadrupole moment Q (Stone, IAEA, INDC(NDS)-0833, 2021). A site's number counts its element's sites in the structure's order."], "caution": "Some of these results are doubtful; see the notes after them.", "structure": {"cell": {"a": 3.461, "b": 26.13, "c": 4.296}, "sites": [["Y", "4c", 0, 0.0753, 0.25], ["Zr", "4c", 0, 0.7862, 0.25], ["Zn", "4c", 0, 0.3769, 0.25], ["Zn", "4c", 0, 0.476, 0.25], ["Zn", "4c", 0, 0.677, 0.25]], "relaxed_in": "r²SCAN", "starting_structure": "a calculated one from the Alexandria database"}, "values": {"sites": {"Y": {"Vzz_1e21_V_per_m2": -2.66, "asymmetry": 0.34}, "Zr": {"Vzz_1e21_V_per_m2": -6.27, "asymmetry": 0.52, "isotope": "91Zr", "quadrupole_coupling_size_MHz": 26.7, "highest_NQR_line_MHz": 7.64}, "Zn1": {"Vzz_1e21_V_per_m2": 5.2, "asymmetry": 0.3, "Vzz_axis": "along a", "isotope": "67Zn", "quadrupole_coupling_size_MHz": 15.3, "highest_NQR_line_MHz": 4.52}, "Zn2": {"Vzz_1e21_V_per_m2": 8.68, "asymmetry": 0.16, "Vzz_axis": "along a", "isotope": "67Zn", "quadrupole_coupling_size_MHz": 25.6, "highest_NQR_line_MHz": 7.65}, "Zn3": {"Vzz_1e21_V_per_m2": 7.05, "asymmetry": 0.14, "Vzz_axis": "along a", "isotope": "67Zn", "quadrupole_coupling_size_MHz": 20.8, "highest_NQR_line_MHz": 6.22}}}, "ground_state": {"method": "r²SCAN", "program": "dft", "energy_above_hull_meV_per_atom": 49, "magnetic_order": "none"}, "notes_on_the_results": {"notes": ["At Y and Zr, a coarser mesh of k-points may change the gradient by up to a quarter, or by 0.04 × 10²¹ V/m² where it is small."]}, "run_times": {"this_property": ["r²SCAN single point with electric field gradients, 2 runs (10 atoms): 18 s (960 k-points) and 30 s (2,500 k-points) on 16 vCPUs (AMD EPYC)."]}}